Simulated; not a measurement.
{"formula": "Na2Pa2USe6", "space_group": "C2/m", "property": "electric field gradients and quadrupole couplings", "method": {"name": "r²SCAN+rVV10", "program": "dft", "known_error": "In our tests on 74 crystals, none a known magnet or with a U, 83 quadrupole couplings lay typically 10% from the measured ones, but small ones can be far off, and in four salts with nearly degenerate d orbitals Fe's Mössbauer splittings were mostly 1.6 to 3 times too large."}, "notes": ["The gradients are for atoms at rest. Vzz is the tensor's principal value of largest size. A coupling is the size of eQVzz/h, for the isotope's tabulated quadrupole moment Q (Stone, IAEA, INDC(NDS)-0833, 2021). A site's number counts its element's sites in the structure's order.", "Spin–orbit coupling is left out, which can move the gradients at and beside Pa and U. In our tests it moved some heavy elements' by next to nothing, and Bi's in Bi₂Se₃ by over half.", "The gradients are those of the magnetic state, whose order, uneven filling of the orbitals or slight distortion can give a site a gradient or an asymmetry that the structure's symmetry forbids. Where it makes a site's atoms differ, the largest is given. An NQR line leaves out the hyperfine field of that order, which would split it.", "The remaining notes are on the crystal's structure and ground state.", "Few compounds of Pa have been made, so a missing competing phase is likelier than usual.", "A partly filled 5f shell has several states in r²SCAN, and a calculation can end in one that is up to 0.1 eV per atom above the lowest, with another gap and another ranking of the magnetic orders.", "The ground state's moments on protactinium and uranium are the spins alone, without the orbital moments that spin–orbit coupling brings. The real moments on protactinium and uranium, and their order, may be quite different, or they may vanish.", "r²SCAN puts the filled 5f levels of protactinium and uranium too high and the empty ones too low, so the real gap may be much wider than r²SCAN's.", "The ground state's band edges weren't searched for again with spin–orbit coupling, so its gap with that may be too wide. The ground state's two gaps alone don't show whether spin–orbit coupling has inverted the bands.", "r²SCAN+rVV10 can choose the wrong magnetic order, or give one to a crystal that really has none."], "caution": "Some of these results are doubtful; see the notes after them.", "values": {"sites": {"Na": {"Vzz_1e21_V_per_m2": -0.105, "asymmetry": 0.18, "Vzz_axis": "at 45° to its shortest bond (to Se)", "isotope": "23Na", "quadrupole_coupling_size_MHz": 0.265, "highest_NQR_line_MHz": 0.133}, "Pa": {"Vzz_1e21_V_per_m2": null}, "U": {"Vzz_1e21_V_per_m2": null}, "Se1": {"Vzz_1e21_V_per_m2": 0.41, "asymmetry": 0.52}, "Se2": {"Vzz_1e21_V_per_m2": 1.49, "asymmetry": 1.0}}}, "structure": {"cell": {"a": 7.114, "b": 12.322, "c": 7.361, "beta": 108.45}, "sites": [["Na", "4g", 0, 0.1661, 0], ["Pa", "4h", 0, 0.3364, 0.5], ["U", "2c", 0, 0, 0.5], ["Se", "4i", 0.2574, 0, 0.2575], ["Se", "8j", 0.2465, 0.1702, 0.7368]], "relaxed_in": "r²SCAN+rVV10", "starting_structure": "a calculated one from the Alexandria database"}, "ground_state": {"method": "r²SCAN+rVV10", "program": "dft", "energy_above_hull_meV_per_atom": 68, "magnetic_order": "antiferromagnetic", "kind_of_order_is_decided_in_this_method": false}, "notes_on_the_results": {"notes": ["In 10²¹ V/m², Vzz comes out as +3.11 (asymmetry 0.16) at Pa and +12.0 (asymmetry 0.31) at U. That isn't given as a value, since the f shell may be partly filled, and this calculation can't be relied on for which of its orbitals are filled.", "Where the asymmetry is near 1, Vzz's sign and axis say little.", "The remaining notes are on the crystal's structure and ground state.", "The magnetic order is undecided, since the lowest states are too close to rank with confidence."]}, "run_times": {"this_property": ["r²SCAN+rVV10 single point with electric field gradients, 2 runs (22 atoms, spin-polarised): 5.7 min (144 k-points) and 6.0 min (324 k-points) on 16 vCPUs (Intel Xeon)."]}}